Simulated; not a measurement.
{"formula": "MgCoP2O7", "space_group": "P-1", "property": "orbital make-up of the electronic states", "method": {"name": "r²SCAN+U (U = 2.3 eV on Co), with Löwdin's projections of the states", "program": "our DFT code", "known_error": "In our tests on eleven compounds of Cr to Ni, VASP's U, which acts on other orbitals than our DFT code's, gave the d states 1 to 9 points more of the valence edge, in one made the lowest empty state another band's, and moved the d states' centre up by up to 0.4 eV and the anion's p down by up to 0.6 in the five where those were compared, while another choice of orbitals often changes a share by 10 to 60% of itself."}, "notes": ["Our DFT code projects the states on free atoms' orbitals, made orthogonal by Löwdin's method, and our own script averages over energy, so counts and shares are approximate.", "A shell's centre is the mean energy of the middle 80% of its filled states, over all its element's atoms, and its marks are the means around their 10% and 90% points. Its count includes its share of the bonds, so a formally empty shell has one too.", "What a shell has below the lowest energy that is counted, as in the 2s bands of N, O and F, is left out, so its count can be short.", "Energies are from the valence-band top, and states are counted down to −12 eV. A shell may have gaps between its marks, so its centre is a mean and needn't be a level. Weight in a distant band can pull a mark far out, and the centre too.", "The U lowers the filled states of the shell that it acts on and raises the empty ones, so these figures depend on its size.", "The shares of the highest filled and the lowest empty state are means over any states that are degenerate with them. Those within 0.3 eV can differ, since a flatter band nearby can outweigh that state.", "The rest of the states lies in shells that aren't named, such as most elements' outer s, or in no orbital, as between the atoms. Most metals' empty p shells aren't projected on, so their neighbours' counts and shares take in part of that weight.", "The remaining notes are on the crystal's structure and ground state.", "In our tests on oxides, the gap in r²SCAN with a U missed measured ones by 0.5 eV on average, and was about as often too wide as too narrow.", "r²SCAN+U can choose the wrong magnetic order, or give one to a crystal that really has none."], "caution": "The crystal's structure or ground state is in some doubt; see the notes after the results.", "structure": {"cell": {"a": 5.444, "b": 6.373, "c": 7.322, "alpha": 82.21, "beta": 86.87, "gamma": 71.97}, "sites": [["Mg", "2i", 0.1681, 0.3426, 0.3503], ["Co", "2i", 0.2476, 0.8365, 0.8041], ["P", "2i", 0.2696, 0.8043, 0.3856], ["P", "2i", 0.3064, 0.3139, 0.9077], ["O", "2i", 0.1107, 0.0448, 0.3291], ["O", "2i", 0.107, 0.6483, 0.4292], ["O", "2i", 0.1421, 0.5463, 0.8286], ["O", "2i", 0.1895, 0.1334, 0.889], ["O", "2i", 0.391, 0.3114, 0.1043], ["O", "2i", 0.4267, 0.727, 0.2051], ["O", "2i", 0.4526, 0.7835, 0.5427]], "relaxed_in": "r²SCAN+U (U = 2.3 eV on Co)", "starting_structure": "a calculated one from the Alexandria database"}, "values": {"filled_shells": {"Co 3d": {"electrons_per_atom": 7.2, "centre_eV": -2.35, "lower_mark_eV": -5.1, "upper_mark_eV": -0.2}, "P 3p": {"electrons_per_atom": 1.1, "centre_eV": -6.02, "lower_mark_eV": -9.8, "upper_mark_eV": -2.9}, "O 2p": {"electrons_per_atom": 5.1, "centre_eV": -3.55, "lower_mark_eV": -7.3, "upper_mark_eV": -1.1}}, "shares_within_0.3_eV_of_the_valence_band_top_percent": {"Co 3d": 63, "O 2p": 35, "the rest": 2}, "shares_within_0.3_eV_of_the_conduction_band_bottom_percent": {"Co 3d": 94, "O 2p": 3, "the rest": 3}, "shares_of_the_highest_filled_state_percent": {"Co 3d": 57, "O 2p": 41, "the rest": 2}, "shares_of_the_lowest_empty_state_percent": {"Co 3d": 94, "O 2p": 3, "P 3p": 1, "the rest": 3}}, "ground_state": {"method": "r²SCAN+U", "program": "our DFT code", "energy_above_hull_meV_per_atom": 1, "magnetic_order": "antiferromagnetic"}, "notes_on_the_results": {"notes": ["The remaining notes are on the crystal's structure and ground state.", "The electrons with a U may settle in several states, and this is the lowest that a search found in this cell."]}, "run_times": {"this_property": ["Our DFT code, r²SCAN+U single point with density of states (44 atoms, 48 k-points, 504-point k-mesh for the density of states, spin-polarised): 4.0 min on 16 vCPUs (AMD EPYC)."]}}